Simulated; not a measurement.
{"material": "Bi on CdZnTe₂(001)", "family": "semiconductors under one contact", "design": {"semiconductor": "CdZnTe2", "face": "(001)", "contact": "Bi"}, "name": "Bi on CdZnTe₂(001)", "semiconductor": "CdZnTe2", "semiconductor_face": "(001)", "contact": "Bi", "contact_structure": "arsenic type", "contact_space_group": "R-3m", "spin": "none, so any magnetic order is left out", "terminating_element": null, "segregated_element": null, "method": "Periodic cells of alternating semiconductor and contact, each with two interfaces and its own orientation of the contact, which takes the strain. The learned potential PET-MAD chose each cell's endings and arrangement. Our DFT code then relaxed all but the semiconductor's middle in r²SCAN (PAW, 480 eV). A barrier joins r²SCAN's Fermi level to the bulk's HSE06 band edges through the electrostatic potential in that middle, with spin–orbit coupling in the valence edge. It and the interface energy are means of the cell's two interfaces. The interface energy is against the bulk semiconductor and the strained contact, whose strain energy is the learned potential's, at the chemical potentials given, which are in the middle of any range that is left free, and against the pure element for any added atoms. That with no reservoir has each cell at the potentials that favour it least, of those that the two crystals allow with the difference between the two mixed elements held as given. A relaxation has settled once its forces are under 0.12 eV/Å and the next step promises under 0.03 eV, or once they are under 0.35 eV/Å and two steps have gained under 0.03 eV.", "check_against_measurements": {"summary": "The calculated electron barriers were compared with 84 published values, for cleanly laid metals and a few silicides on 16 semiconductors, and their difference between two semiconductors under one contact was 0.42 eV off (root mean square), or 0.38 eV without two partly finished cases. Diamond, SiC, GaN and ZnO were then set aside, as their barriers had been 0.6 to 1.2 eV off in separate checks of changing the contact, and on the other eleven it was 0.30 eV off, against 0.58 eV for predicting none, with barriers that were 0.16 eV too low on average, and nearly 0.4 eV on ZnS, ZnTe and CdTe. The difference between two contacts on one III–V crystal was worse than predicting none, and so was that between two nitrides or other such compounds on Si or Ge. On Ge, counting a later comparison, six of the seven contacts that were calculated under 0.35 eV measure 0.49 to 0.60. The ordered alloys, InAs, GaSb, AlSb, AlP, BP, BAs, BeTe, CdSe, the polar faces of CdS, compound contacts on any of these but Si and Ge, hole barriers, interface energies and the effect of changing the face are unchecked.", "properties": {"electron barrier": {"bar": "missed, with an error in a change of 0.42 eV, against a bar of 0.40 and 1.50 for predicting no change, once two partly finished cases are counted", "least_change_taken_as_resolved": "0.45 eV"}}, "failed": {"a barrier's change between two contacts on one III–V crystal": "an error in a change of 0.22 eV, against a bar of 0.40 and 0.17 for predicting no change", "a barrier's change between two nitrides or other such compounds on Si or Ge": "an error in a change of 0.36 eV, against a bar of 0.40 and 0.26 for predicting no change"}}, "notes": ["with one cell, the barrier is that of the arrangement found, and another search could give a different one", "every interface is clean and at 0 K; the search lets the outer 3 to 4 Å of each crystal mix, which for a reactive metal can take up most or all of the contact, as that may be only 11 Å thick", "the search is short and can miss the lowest arrangement, and the barriers have no image lowering or band bending", "the k-mesh is shifted to leave out the zone's centre, so states at a band's very edge aren't sampled; a negative barrier means that the Fermi level lies in the band, and its size is rough", "VASP supplied the band edges' small steps from the k-mesh to the true extrema, and the spin–orbit shift", "the two mixed elements' chemical potentials differ as the energies of formation of CdTe and ZnTe do, or as nearly as the contact allows", "CdZnTe₂ is an ordered crystal, which stands for the alloy with equal parts", "a parent compound's calculated gap is 0.2 to 0.4 eV too narrow, so this crystal's is probably narrower than the real alloy's"], "caution": "Some of these results are doubtful; see the notes after them.", "electron_barrier_eV": 0.97, "hole_barrier_eV": 0.51, "hse06_band_gap_eV": 1.48, "interface_energy_J_per_m2": 0.51, "interface_energy_with_no_reservoir_J_per_m2": 0.68, "values_are": "means over the cells", "cells_without_a_result": 0, "barrier_standard_error_eV": 0.17, "barrier_standard_error_is": "from the difference between a cell's two interfaces", "chemical_potentials_against_the_elements_eV": {"Cd": -0.56, "Zn": -0.56, "Te": -0.56, "Bi": 0.0}, "cells": [{"contact_face": "(10-11)", "contact_strains_percent": [2.9, -1.4], "area_angstrom2": 79.8, "formula": "Bi33Cd17Te36Zn16", "electron_barrier_eV": 0.97, "hole_barrier_eV": 0.51, "interface_energy_J_per_m2": 0.51, "rough_electron_barriers_at_the_semiconductors_upper_and_lower_faces_from_the_field_in_its_middle_eV": [0.79, 1.14], "k_mesh": [4, 4, 1], "largest_force_eV_per_angstrom": 0.064, "relaxation_settled": true, "thickest_mixed_layer_angstrom": 0.0, "contact_atoms": 33, "contact_atoms_over_3.6_angstrom_from_the_semiconductors": 25, "structure_from_the_learned_potential": {"lattice_angstrom": [[8.936, 0.0, 0.0], [0.0, 8.936, 0.0], [0.828, 1.441, 43.687]], "species": ["Bi", "Bi", "Bi", "Bi", "Bi", "Bi", "Bi", "Bi", "Bi", "Cd", "Te", "Te", "Te", "Te", "Cd", "Cd", "Cd", "Cd", "Te", "Te", "Te", "Te", "Zn", "Zn", "Zn", "Zn", "Te", "Te", "Te", "Te", "Cd", "Cd", "Cd", "Cd", "Te", "Te", "Te", "Te", "Zn", "Zn", "Zn", "Zn", "Te", "Te", "Te", "Te", "Cd", "Cd", "Cd", "Cd", "Te", "Te", "Te", "Te", "Zn", "Zn", "Zn", "Zn", "Te", "Te", "Te", "Te", "Cd", "Cd", "Cd", "Cd", "Te", "Te", "Te", "Te", "Zn", "Zn", "Zn", "Zn", "Te", "Te", "Te", "Te", "Bi", "Bi", "Bi", "Bi", "Bi", "Bi", "Bi", "Bi", "Bi", "Bi", "Bi", "Bi", "Bi", "Bi", "Bi", "Bi", "Bi", "Bi", "Bi", "Bi", "Bi", "Bi", "Bi", "Bi"], "cartesian_positions_angstrom": [[6.494, 4.494, -17.751], [6.661, 0.029, -17.638], [2.603, 2.316, -17.367], [2.6, 6.752, -17.366], [8.764, 2.521, -16.103], [8.767, 6.452, -16.1], [4.105, 0.05, -15.835], [4.085, 4.518, -15.803], [0.088, 0.014, -14.283], [8.976, 4.486, -13.858], [6.416, 4.473, -12.845], [6.476, 0.005, -12.824], [2.516, 4.466, -12.702], [2.534, 8.934, -12.645], [6.69, 2.289, -11.109], [6.688, 6.658, -11.108], [2.242, 2.283, -10.981], [2.241, 6.648, -10.981], [8.902, 2.231, -9.324], [8.902, 6.702, -9.323], [4.5, 2.224, -9.277], [4.499, 6.709, -9.277], [-0.004, -0.002, -7.854], [-0.004, 4.466, -7.856], [4.473, -0.002, -7.834], [4.473, 4.466, -7.844], [6.702, 8.936, -6.376], [6.702, 4.468, -6.376], [2.234, 0.0, -6.376], [2.234, 4.468, -6.376], [6.702, 6.702, -4.653], [6.702, 2.234, -4.653], [2.234, 6.702, -4.653], [2.234, 2.234, -4.653], [8.936, 6.702, -2.929], [0.0, 2.234, -2.929], [4.468, 6.702, -2.929], [4.468, 2.234, -2.929], [0.0, 0.0, -1.464], [0.0, 4.468, -1.464], [4.468, 0.0, -1.464], [4.468, 4.468, -1.464], [6.702, 8.936, 0.0], [6.702, 4.468, 0.0], [2.234, 0.0, 0.0], [2.234, 4.468, 0.0], [6.702, 6.702, 1.724], [6.702, 2.234, 1.724], [2.234, 6.702, 1.724], [2.234, 2.234, 1.724], [8.936, 6.702, 3.447], [0.0, 2.234, 3.447], [4.468, 6.702, 3.447], [4.468, 2.234, 3.447], [0.0, 0.0, 4.912], [0.0, 4.468, 4.912], [4.468, 0.0, 4.912], [4.468, 4.468, 4.912], [6.702, 8.936, 6.376], [6.702, 4.468, 6.376], [2.234, 0.0, 6.376], [2.234, 4.468, 6.376], [6.715, 6.708, 8.086], [6.715, 2.24, 8.086], [2.236, 6.7, 8.096], [2.236, 2.232, 8.096], [4.482, 6.752, 9.821], [8.93, 2.107, 9.833], [8.931, 6.575, 9.833], [4.482, 2.283, 9.821], [4.34, 0.047, 11.288], [4.34, 4.515, 11.287], [8.933, 8.771, 11.322], [8.932, 4.303, 11.321], [2.158, 5.036, 12.693], [6.63, 8.462, 12.733], [2.158, 0.569, 12.695], [6.629, 3.994, 12.731], [7.186, 1.397, 14.897], [7.184, 5.867, 14.89], [2.965, 3.398, 15.048], [2.959, 7.864, 15.048], [0.336, 8.254, 16.621], [0.342, 3.786, 16.62], [4.678, 5.496, 16.554], [4.674, 1.024, 16.553], [6.072, 3.605, 18.747], [1.228, 5.929, 18.606], [6.078, 8.074, 18.751], [1.231, 1.463, 18.598], [3.465, 3.741, 20.361], [7.648, 5.737, 20.291], [3.47, 8.19, 20.362], [7.658, 1.273, 20.288], [4.324, 5.946, 22.333], [0.308, 8.18, 22.473], [4.313, 1.478, 22.316], [0.312, 3.702, 22.472], [1.781, 5.895, 24.032], [6.598, 8.232, 24.011], [1.792, 1.424, 24.043], [6.6, 3.642, 24.009]]}, "structure_relaxed_in_r2scan": {"lattice_angstrom": [[8.936, 0.0, 0.0], [0.0, 8.936, 0.0], [0.695, 1.4, 43.789]], "species": ["Bi", "Bi", "Bi", "Bi", "Bi", "Bi", "Bi", "Bi", "Bi", "Cd", "Te", "Te", "Te", "Te", "Cd", "Cd", "Cd", "Cd", "Te", "Te", "Te", "Te", "Zn", "Zn", "Zn", "Zn", "Te", "Te", "Te", "Te", "Cd", "Cd", "Cd", "Cd", "Te", "Te", "Te", "Te", "Zn", "Zn", "Zn", "Zn", "Te", "Te", "Te", "Te", "Cd", "Cd", "Cd", "Cd", "Te", "Te", "Te", "Te", "Zn", "Zn", "Zn", "Zn", "Te", "Te", "Te", "Te", "Cd", "Cd", "Cd", "Cd", "Te", "Te", "Te", "Te", "Zn", "Zn", "Zn", "Zn", "Te", "Te", "Te", "Te", "Bi", "Bi", "Bi", "Bi", "Bi", "Bi", "Bi", "Bi", "Bi", "Bi", "Bi", "Bi", "Bi", "Bi", "Bi", "Bi", "Bi", "Bi", "Bi", "Bi", "Bi", "Bi", "Bi", "Bi"], "cartesian_positions_angstrom": [[6.501, 4.531, -17.797], [6.632, 0.06, -17.684], [2.598, 2.308, -17.364], [2.601, 6.686, -17.377], [8.76, 2.514, -16.134], [8.778, 6.478, -16.112], [4.091, 0.013, -15.886], [4.125, 4.492, -15.792], [0.058, 0.028, -14.302], [8.942, 4.485, -13.874], [6.397, 4.473, -12.819], [6.504, 0.006, -12.791], [2.499, 4.461, -12.742], [2.48, 8.929, -12.657], [6.7, 2.294, -11.085], [6.699, 6.651, -11.085], [2.235, 2.286, -10.984], [2.235, 6.637, -10.985], [8.911, 2.237, -9.32], [8.911, 6.699, -9.321], [4.493, 2.225, -9.286], [4.492, 6.71, -9.286], [-0.002, -0.0, -7.853], [-0.004, 4.467, -7.849], [4.47, 0.0, -7.835], [4.471, 4.467, -7.846], [6.702, 8.936, -6.376], [6.702, 4.468, -6.376], [2.234, 0.0, -6.376], [2.234, 4.468, -6.376], [6.702, 6.702, -4.653], [6.702, 2.234, -4.653], [2.234, 6.702, -4.653], [2.234, 2.234, -4.653], [8.936, 6.702, -2.929], [0.0, 2.234, -2.929], [4.468, 6.702, -2.929], [4.468, 2.234, -2.929], [0.0, 0.0, -1.464], [0.0, 4.468, -1.464], [4.468, 0.0, -1.464], [4.468, 4.468, -1.464], [6.702, 8.936, 0.0], [6.702, 4.468, 0.0], [2.234, 0.0, 0.0], [2.234, 4.468, 0.0], [6.702, 6.702, 1.724], [6.702, 2.234, 1.724], [2.234, 6.702, 1.724], [2.234, 2.234, 1.724], [8.936, 6.702, 3.447], [0.0, 2.234, 3.447], [4.468, 6.702, 3.447], [4.468, 2.234, 3.447], [0.0, 0.0, 4.912], [0.0, 4.468, 4.912], [4.468, 0.0, 4.912], [4.468, 4.468, 4.912], [6.702, 8.936, 6.376], [6.702, 4.468, 6.376], [2.234, 0.0, 6.376], [2.234, 4.468, 6.376], [6.723, 6.707, 8.088], [6.723, 2.239, 8.089], [2.243, 6.701, 8.098], [2.243, 2.233, 8.098], [4.49, 6.803, 9.812], [8.944, 2.127, 9.826], [8.944, 6.596, 9.826], [4.49, 2.334, 9.812], [4.362, 0.116, 11.284], [4.362, 4.585, 11.284], [8.935, 8.798, 11.316], [8.933, 4.332, 11.315], [2.177, 5.061, 12.698], [6.647, 8.498, 12.712], [2.178, 0.594, 12.699], [6.644, 4.026, 12.705], [7.237, 1.348, 14.923], [7.225, 5.828, 14.901], [3.003, 3.398, 15.024], [3.002, 7.869, 15.025], [0.357, 8.274, 16.567], [0.36, 3.811, 16.562], [4.758, 5.455, 16.546], [4.751, 0.988, 16.551], [6.056, 3.565, 18.792], [1.209, 5.918, 18.591], [6.046, 8.023, 18.789], [1.189, 1.458, 18.582], [3.44, 3.786, 20.346], [7.708, 5.7, 20.31], [3.436, 8.21, 20.349], [7.696, 1.232, 20.306], [4.263, 5.964, 22.369], [0.225, 8.107, 22.531], [4.241, 1.497, 22.336], [0.22, 3.626, 22.523], [1.758, 5.836, 24.062], [6.519, 8.221, 24.019], [1.767, 1.369, 24.071], [6.521, 3.64, 24.026]]}}], "notes_on_the_results": {"notes": ["the search could add or remove atoms at the chemical potentials given, as if from a reservoir, and the interface energy includes what that gained; had the two crystals been their only source, with pure elements left over or the alloy's proportions shifted, the same cells would give 0.68 J/m², or less if those elements reacted in turn", "along (001) this ordered alloy is a stack of pure planes, and the search tried only three of each face's four endings, so which parent compound's layer meets the contact, and a surplus of up to a plane, may come from that limit or from only a slight preference"]}, "run_times": ["structure search with the learned potential PET-MAD (102 atoms): 654 s on 16 vCPUs (AMD EPYC).", "r²SCAN relaxation in our DFT code (102 atoms): 115 s on 16 vCPUs (AMD EPYC).", "r²SCAN single point in our DFT code (102 atoms): 2,428 s on 16 vCPUs (Intel Xeon)."]}